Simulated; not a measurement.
{"formula": "TlZrF5", "space_group": "P2_1/c", "property": "lattice thermal conductivity", "of": {"temperature_K": 600}, "method": {"name": "the phonons' Boltzmann equation with three-phonon, four-phonon and isotope scattering, and wave-like tunnelling between branches, on forces from r²SCAN", "program": "The DFT code, phono3py 4.13 and FourPhonon 1.3, with our own scripts for the force constants", "known_error": "In our tests near 300 K, some in PBEsol, crystals that were too anharmonic for this method or had imaginary modes came out at 0.3 to 4 times the measured value."}, "notes": ["Wavevectors q are in the reciprocal axes of the conventional cell.", "The vibrations are calculated without spin–orbit coupling, which can shift them with such heavy atoms.", "The remaining notes are on the crystal's structure and ground state.", "The gap of a halide in r²SCAN is typically 25 to 35% too narrow, by our tests.", "With spin–orbit coupling a gap in r²SCAN is usually too narrow, so it needn't be nearer the real one than the gap without."], "caution": "Some of these results are doubtful; see the notes after them.", "values": {"conductivity_W_per_m_K": null}, "structure": {"cell": {"a": 7.311, "b": 7.959, "c": 7.954, "beta": 114.89}, "sites": [["Tl", "4e", 0.0652, 0.0404, 0.3016], ["Zr", "4e", 0.4882, 0.6623, 0.66], ["F", "4e", 0.1955, 0.7073, 0.5974], ["F", "4e", 0.2195, 0.2081, 0.6687], ["F", "4e", 0.3219, 0.0079, 0.9353], ["F", "4e", 0.4811, 0.7106, 0.9314], ["F", "4e", 0.4943, 0.5647, 0.2083]], "relaxed_in": "r²SCAN", "starting_structure": "a measured one from the Crystallography Open Database"}, "ground_state": {"method": "r²SCAN", "program": "dft", "energy_above_hull_meV_per_atom": 0, "magnetic_order": "none"}, "notes_on_the_results": {"notes": ["The conductivity isn't settled, since at 600 K the calculated widths of its phonons are on average 36.2% of their frequencies, counting none as over 100%, and we trust this perturbation theory only up to 8%. Without four-phonon scattering, whose calculated rates are unsure once they are so high, the mean width would be 17.6%. The fitted force constants give no imaginary phonon.", "The solution itself came to 0.71 W/(m K), as a mean over directions. That and the figures below may be far off, and count as no values. In our tests, crystals that were too anharmonic mostly came out at 0.4 to 0.9 times their measured conductivities, but CuI at 4 times. The force constants were fitted to the forces in 70 randomly displaced supercells, with Born charges found by perturbation theory with r²SCAN.", "By direction, the solution came to 0.61 W/(m K) along a, 0.78 along b and 0.76 along c, and its principal values are 0.57, 0.76 and 0.78. The lowest lies 1° from the normal to b and c.", "The heat capacity is 2.65 MJ/(m³ K). In displacements as large as classical thermal motion's, the cubic forces are 23% of the harmonic ones. The strongest bonds set that figure, which says little of a loosely held atom. Over all the modes, most of which carry little heat, the phonons' widths are on average 36.2% of their frequencies, and would be 17.6% without four-phonon scattering. Four-phonon collisions make 38% of the scattering of those that carry the heat.", "Half of the heat is carried by phonons below 241 cm⁻¹, and nine tenths below 518, in a spectrum that reaches 614. Half is carried by free paths of over 0.20 nm, in modes that hold 9.5% of the heat capacity. Half is carried by phonons that are faster than 1.3 km/s, and half by those that live longer than 0.15 ps. These medians follow whichever modes still carry the heat, so more scattering can raise them.", "By frequency, in steps of 100 cm⁻¹ from zero, the shares of the heat are 20, 19, 29, 9, 11 and 12%, with 1% above 600. By branch, counted from the lowest at each wavevector, the first 6 carry 2, 1, 1, 1, 1 and 1%, and the other 78 together 94%.", "These are the 8 modes with the largest shares of the heat on this mesh of 175 wavevectors, each with its number of equivalent wavevectors, its frequency, speed and lifetime, and their joint share: branch 1 at q = (1/7, 0, −1/5), ×2, 10 cm⁻¹, 1.9 km/s, 0.87 ps, 0.7%; branch 24 at q = (2/7, 2/5, −1/5), ×4, 129 cm⁻¹, 3.5 km/s, 0.15 ps, 0.5%; branch 20 at q = (0, 1/5, 1/5), ×4, 94 cm⁻¹, 4.3 km/s, 0.10 ps, 0.5%; branch 81 at q = (4/7, 1/5, −1/5), ×4, 550 cm⁻¹, 3.6 km/s, 0.15 ps, 0.5%; branch 49 at q = (0, 0, 1/5), ×2, 267 cm⁻¹, 4.0 km/s, 0.21 ps, 0.4%; branch 48 at q = (1/7, 1/5, 0), ×4, 258 cm⁻¹, 2.8 km/s, 0.21 ps, 0.4%; branch 5 at q = (1/7, 0, 0), ×2, 22 cm⁻¹, 2.3 km/s, 0.44 ps, 0.4%; branch 21 at q = (3/7, 2/5, 0), ×4, 110 cm⁻¹, 4.3 km/s, 0.08 ps, 0.4%. The modes nearest Γ also stand for the longer waves that the mesh misses, so their shares, and those of the lowest frequencies, depend on the mesh. The four-phonon rates are sampled at random, so the lifetime and share of a mode that is scattered mostly that way can be far off.", "It would be 11% higher without four-phonon scattering, the same with one isotope of each element, and the same by relaxation times, which treat every collision as resisting the flow. Tunnelling between modes gives 87% of it, or 0.61 W/(m K), which is left out of the shares of the heat above. In grains of 100 nm, whose walls scatter every phonon, it is 0.71 W/(m K), or 100% as much. That includes 0.61 W/(m K) of tunnelling, which was calculated again with the walls' scattering added to the modes' widths. Of the heat in those grains, tunnelling aside, half is carried below 241 cm⁻¹ and nine tenths below 518, and the lowest three branches carry 4%. With tunnelling, the conductivity within such a grain is 0.61 W/(m K) along a, 0.78 along b and 0.76 along c. Tunnelling isn't calculated again for the mean values without four-phonon scattering and with one isotope of each element, but is held at 0.61 W/(m K).", "By the fitted force constants, the lowest optical mode at Γ is 12 cm⁻¹, moving the atoms mostly along b, with 97% of its kinetic energy on Tl; and the lowest mode of the waves that double the cell, at q = (0, 0, 1/2), is 12 cm⁻¹, with 96% of its kinetic energy on Tl. Under 40 cm⁻¹ the fit can be off by tens of cm⁻¹, and can hide a weak instability. A mode can be low because its atoms are heavy, so these shares needn't show which atom is held most loosely.", "At 600 K its phonons are strongly damped. Heat then also shifts their frequencies, which is left out, and can change the value by a third or more.", "In its harmonic spectrum, by frozen waves, a mode at Γ or on the zone's boundary is too soft, beside the calculation's noise, to be sure of its frequency or that it's real."]}, "run_times": {"this_property": ["Drawing of randomly displaced supercells: 2 s on 4 vCPUs (AMD EPYC).", "r²SCAN single point, 74 runs: from 7 s (84 atoms, 4 k-points) to 56 s (140 atoms, 2 k-points) on 16 vCPUs, summing to 23 min.", "r²SCAN DFPT permittivity and Born charges with their ground state (28 atoms, 24 k-points, further k-points of its own for the field's response): 26 s on 16 vCPUs (AMD EPYC).", "phono3py and FourPhonon, phonon Boltzmann transport with three-phonon scattering and randomly sampled four-phonon processes, after a fit of force constants to given forces (28 atoms, 175 three-phonon q-points): 14 min on 16 vCPUs (AMD EPYC).", "Together these used 10 vCPU-hours."]}}